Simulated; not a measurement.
{"formula": "Gd2B4O9", "space_group": "P-1", "property": "band gap and magnetic moments under pressure", "method": {"name": "r²SCAN, from cells of slightly less and more volume with the shape and atoms relaxed, at 0 K", "program": "dft", "known_error": "In our tests of r²SCAN on nine mostly stiff crystals without moments, the gap's dE/d ln V was on average 1.0 eV from the measured one and its dE/dP 7 meV per GPa, though a soft crystal's error per GPa can be many times that, and those tests say nothing of a magnet's slopes."}, "notes": ["The remaining notes are on the crystal's structure and ground state.", "The measured crystal that matches it was made under high pressure, and may be only metastable at normal pressure.", "The gap in r²SCAN is typically 20 to 30% too narrow, by our tests.", "r²SCAN can choose the wrong magnetic order, or give one to a crystal that really has none."], "caution": "The crystal's structure or ground state is in some doubt; see the notes after the results.", "structure": {"cell": {"a": 6.2, "b": 6.482, "c": 7.522, "alpha": 102.28, "beta": 97.06, "gamma": 102.55}, "sites": [["Gd", "2i", 0.0475, 0.0917, 0.2847], ["Gd", "2i", 0.3868, 0.6774, 0.3586], ["B", "2i", 0.1264, 0.3566, 0.6527], ["B", "2i", 0.1617, 0.6786, 0.9256], ["B", "2i", 0.2296, 0.3345, 0.981], ["B", "2i", 0.4949, 0.1487, 0.188], ["O", "2i", 0.0051, 0.7855, 0.0177], ["O", "2i", 0.0412, 0.5359, 0.7485], ["O", "2i", 0.0768, 0.8159, 0.4425], ["O", "2i", 0.2615, 0.2642, 0.7908], ["O", "2i", 0.2728, 0.5691, 0.0388], ["O", "2i", 0.2787, 0.4062, 0.5255], ["O", "2i", 0.3135, 0.864, 0.8805], ["O", "2i", 0.3604, 0.2818, 0.1401], ["O", "2i", 0.4337, 0.0482, 0.3226]], "relaxed_in": "r²SCAN", "starting_structure": "a measured one from the Crystallography Open Database"}, "values": {"gap_slope_with_pressure_meV_per_GPa": 50.4, "gap_slope_with_log_volume_eV": -7.76, "least_direct_gap_slope_with_log_volume_eV": -7.81, "log_moment_slope_with_log_volume": 0.01, "hydrostatic_bulk_modulus_GPa": 154}, "ground_state": {"method": "r²SCAN", "program": "dft", "energy_above_hull_meV_per_atom": 0, "band_gap_eV": 4.62, "magnetic_order": "antiferromagnetic", "kind_of_order_is_decided_in_this_method": false}, "notes_on_the_results": {"notes": ["With 2% less and more volume (steps of 0.02 in ln V), and the shape and atoms relaxed, in the same magnetic order, the pressure changes by +3.24 and −2.91 GPa, which is a bulk modulus of 154 GPa. Each 1% of volume changes a by 0.34%, b by 0.39% and c by 0.19%, and the angles too.", "The r²SCAN gap changes by +153 meV when squeezed and by −157 meV when stretched, so dE/d ln V is −7.76 eV and dE/dP is 50.4 meV per GPa.", "The least direct gap changes by +154 meV when squeezed and by −158 meV when stretched, so its dE/d ln V is −7.81 eV and its dE/dP is 50.7 meV per GPa.", "The integral of the spin density's size, which is 0.94 μB per atom, changes by −0.03% when squeezed and by +0.03% when stretched, so d ln m/d ln V is 0.01.", "The remaining notes are on the crystal's structure and ground state.", "The magnetic order is undecided, since the lowest states are too close to rank with confidence.", "The gap depends on the order: in r²SCAN and on the same k-points, another state, with a net moment of 7.0 μB per formula unit, has a gap that is 0.05 eV narrower."]}, "run_times": {"this_property": ["r²SCAN relaxation in a fixed cell, 9 runs (30 atoms, 144 k-points, spin-polarised): from 2.0 min (5 steps) to 3.4 min (6 steps) on 16 vCPUs (AMD EPYC), summing to 25 min.", "r²SCAN single point with band energies, 3 runs (30 atoms, 144 k-points, spin-polarised): from 80 s (bands at 65 k-points) to 1.7 min (bands at 95 k-points) on 16 vCPUs (AMD EPYC), summing to 4.5 min.", "Together these used 7.8 vCPU-hours."]}}